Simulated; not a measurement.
{"formula": "LaMg4In15", "space_group": "P4/mmm", "property": "Bader charges", "method": {"name": "r²SCAN, with Bader's analysis of the density", "program": "our DFT code", "known_error": "In our tests on over 100 crystals, our DFT code's and VASP's mean charges of an element differed by 0.01 e in the median, and by about 0.3 e at most, in perchlorates, where our DFT code's match a calculation with all the electrons."}, "notes": ["Sites are numbered by element in the order of the structure's list, and are given only where an element's atoms differ by 0.05 e or more.", "A Bader charge is not an oxidation state: in a salt it's usually smaller, and in an alloy it also counts how the atoms share the space.", "Our own script averages the atoms' charges, and gives any maximum of the density on a bond between two like atoms of a non-metal or metalloid to those atoms.", "Electrons between the atoms, as in an electride, count as an atom's unless the density has a maximum there."], "values": {"mean_charges_e": {"La": 1.23, "Mg": 1.45, "In": -0.47}, "charges_of_unlike_sites_e": {"In1": -0.43, "In2": -0.5, "In3": -0.51, "In4": -0.47, "In5": -0.46, "In6": -0.45}, "mean_basin_volumes_Å3": {"La": 23.7, "Mg": 8.4, "In": 29.3}}, "structure": {"cell": {"a": 4.62, "c": 23.276}, "sites": [["La", "1a", 0, 0, 0], ["Mg", "2g", 0, 0, 0.2028], ["Mg", "2g", 0, 0, 0.4022], ["In", "1c", 0.5, 0.5, 0], ["In", "2e", 0, 0.5, 0.5], ["In", "2h", 0.5, 0.5, 0.2048], ["In", "2h", 0.5, 0.5, 0.4022], ["In", "4i", 0, 0.5, 0.108], ["In", "4i", 0, 0.5, 0.3029]], "relaxed_in": "r²SCAN", "starting_structure": "a calculated one from the Alexandria database"}, "ground_state": {"method": "r²SCAN", "program": "our DFT code", "energy_above_hull_meV_per_atom": 29, "magnetic_order": "none"}, "run_times": {"this_property": ["Our DFT code, r²SCAN single point with Bader charges (20 atoms, 392 k-points): 22 s on 16 vCPUs (AMD EPYC)."]}}